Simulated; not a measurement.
{"formula": "Li2Ba6Pb3(P4O13)2(P2O7)2", "space_group": "P-1", "property": "effective masses", "method": {"name": "r²SCAN without spin–orbit coupling or phonons, as the bare bands' conductivity masses, averaged over each edge's carriers at 300 K", "program": "The DFT code and BoltzTraP2 26.3.1"}, "notes": ["A carrier's mass is the harmonic mean over directions.", "The distance to the next band is the least at one k-point, among the states within 0.1 eV of the edge.", "A density-of-states mass gives the effective density of states at 300 K, and can lie under the conductivity mass where a band isn't parabolic.", "Spin–orbit coupling on its heavy atoms can change the masses markedly.", "Values are capped at 50 mₑ. A heavier mass is only rough, and the interpolation's noise can make it far too light.", "Coordinates of k are in the reciprocal axes of the conventional cell.", "The remaining notes are on the crystal's structure and ground state.", "The gap in r²SCAN is typically 20 to 30% too narrow, by our tests.", "With spin–orbit coupling a gap in r²SCAN is usually too narrow, so it needn't be nearer the real one than the gap without."], "caution": "Some of these results are doubtful; see the notes after them.", "structure": {"cell": {"a": 7.576, "b": 7.861, "c": 15.743, "alpha": 80.48, "beta": 84.79, "gamma": 78.63}, "sites": [["Li", "2i", 0.0068, 0.4903, 0.3088], ["Ba", "2i", 0.1616, 0.0047, 0.243], ["Ba", "2i", 0.2394, 0.6483, 0.4923], ["Ba", "2i", 0.4072, 0.6651, 0.7487], ["Pb", "1a", 0, 0, 0], ["Pb", "2i", 0.3869, 0.3036, 0.0045], ["P", "2i", 0.0314, 0.5931, 0.8779], ["P", "2i", 0.1829, 0.0497, 0.5923], ["P", "2i", 0.2152, 0.6342, 0.1436], ["P", "2i", 0.2726, 0.2566, 0.4233], ["P", "2i", 0.3318, 0.0323, 0.8437], ["P", "2i", 0.3832, 0.2595, 0.678], ["O", "2i", 0.0088, 0.1673, 0.6117], ["O", "2i", 0.0409, 0.645, 0.7805], ["O", "2i", 0.0482, 0.5862, 0.0997], ["O", "2i", 0.0945, 0.3855, 0.427], ["O", "2i", 0.1004, 0.2662, 0.0788], ["O", "2i", 0.1786, 0.9577, 0.818], ["O", "2i", 0.174, 0.6192, 0.2396], ["O", "2i", 0.1894, 0.8573, 0.6189], ["O", "2i", 0.2179, 0.5476, 0.9133], ["O", "2i", 0.2233, 0.8219, 0.1016], ["O", "2i", 0.2459, 0.0787, 0.493], ["O", "2i", 0.2588, 0.4284, 0.6488], ["O", "2i", 0.295, 0.0877, 0.9327], ["O", "2i", 0.3159, 0.1886, 0.3385], ["O", "2i", 0.3406, 0.0973, 0.64], ["O", "2i", 0.3379, 0.2179, 0.7794], ["O", "2i", 0.3835, 0.5058, 0.1175], ["O", "2i", 0.4195, 0.7453, 0.3387], ["O", "2i", 0.4248, 0.3281, 0.4533], ["O", "2i", 0.4864, 0.086, 0.168]], "relaxed_in": "r²SCAN", "starting_structure": "a measured one from the Crystallography Open Database"}, "values": {"electron_mass_mₑ": 1.8, "electron_masses_by_direction_mₑ": {"at 14° from [110]": 1.1, "at 17° from [1−10]": 1.4, "normal to the ab plane": 26}, "electron_density_of_states_mass_mₑ": 1.9, "effective_density_of_conduction_states_at_300_K_per_cm3": 6.3e+19, "conduction_bottom_at": "zone-boundary point k = (0, 0, 0.5)", "distance_to_the_next_conduction_band_eV": 0.56, "hole_mass_mₑ": 8.3, "hole_masses_by_direction_mₑ": {"at 3° from b": 3.8, "at 4° from the normal to the bc plane": 11, "normal to the ab plane": "over 50"}, "hole_density_of_states_mass_mₑ": 7.2, "effective_density_of_valence_states_at_300_K_per_cm3": 4.8e+20, "valence_top_at": "zone-boundary point k = (0.5, 0, 0.5)", "distance_to_the_next_valence_band_eV": 0.16}, "ground_state": {"method": "r²SCAN", "program": "dft", "energy_above_hull_meV_per_atom": 0, "magnetic_order": "none"}, "notes_on_the_results": {"notes": ["Holes, whose edge lies at the zone-boundary point k = (0.5, 0, 0.5): 3.76 mₑ at 3° from b, 10.7 at 4° from the normal to the bc plane and 15000 normal to the ab plane, with a harmonic mean of 8.34. Their density-of-states mass, with all bands and valleys, is 7.15 mₑ. At the edge's own wavevector, the next band lies 0.25 eV lower. Among the states within 0.1 eV of the edge, that vertical distance falls to about 0.16 eV.", "The remaining notes are on the crystal's structure and ground state.", "The ground state's band edges weren't searched for again with spin–orbit coupling, so its gap with that may be too wide."], "on_the_method": {"known_error": "We have no test on bands as narrow as its holes', whose masses depend strongly on the functional, and whose real carriers often hop as small polarons."}}, "run_times": {"this_property": ["r²SCAN single point with band energies, 6 runs (63 atoms, 12 k-points): from 19 s (bands at 1 k-point) to 4.2 min (bands at 320 k-points) on 16 vCPUs, summing to 11 min.", "BoltzTraP2, band interpolation and Boltzmann transport (63 atoms, 8 bands, 445 irreducible k-points): 4 s on 4 vCPUs (AMD EPYC).", "Together these used 3.0 vCPU-hours."]}}